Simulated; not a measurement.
{"formula": "AmSbO4", "space_group": "P2_1/c", "property": "refractive index and optical absorption", "method": {"name": "r²SCAN by independent particles, moved to HSE06's gap, without excitons, local fields, phonons or spin–orbit coupling", "program": "dft", "known_error": "In our test on PbTe, whose gap spin–orbit coupling nearly closes, this method falsely made it a solar cell of 28% efficiency."}, "notes": ["Spin–orbit coupling, which is left out, splits a partly filled f shell, and may change the gap and this spectrum markedly.", "The onsets share the error of HSE06's gap. We have no test on such magnets, and in our tests on four magnetic dioxides of actinides HSE06 missed the measured gap by 0.3 eV on average.", "The remaining notes are on the crystal's structure and ground state.", "Rough estimates, from structures that learned potentials relaxed, put some other structures of this formula higher, and DFT didn't calculate them.", "Nearly all the compounds of Am from which the hull is built are copies of like elements' compounds, so a missing competing phase is likelier than usual.", "A partly filled 5f shell has several states in r²SCAN, and a calculation can end in one that is up to 0.1 eV per atom above the lowest, with another gap and another ranking of the magnetic orders. In our tests against measurement, r²SCAN bound trivalent americium too weakly, by about 0.8 eV for each Am atom, and tetravalent by 0.4. So it can make americium divalent where it really isn't.", "The ground state's moments on americium are the spins alone, without the orbital moments that spin–orbit coupling brings. In trivalent americium, the usual kind, the orbital moment cancels the spin, so americium may really have no moment.", "r²SCAN puts the filled 5f levels of americium too high and the empty ones too low, so the real gap may be much wider than r²SCAN's, as it was by 1.5 to 2 eV in our tests of three dioxides.", "The ground state's two gaps alone don't show whether spin–orbit coupling has inverted the bands.", "With spin–orbit coupling a gap in r²SCAN is usually too narrow, unless the bands are inverted, so it needn't be nearer the real one than the gap without.", "r²SCAN can choose the wrong magnetic order, or give one to a crystal that really has none."], "caution": "Some of these results are doubtful; see the notes after them.", "values": {"refractive_index_at_long_wavelengths": 2.07, "electronic_permittivity": 4.3, "refractive_index_at_589_nm": 2.18, "refractive_index_at_589_nm_by_polarisation": {"at 32° from a": 2.14, "along b": 2.2, "at 43° from c": 2.2}, "birefringence_at_long_wavelengths": 0.04, "birefringence_at_589_nm": 0.068, "abbe_number": null, "onset_of_direct_absorption_at_1_per_μm_eV": 2.41, "onset_above_band_gap_eV": 0.07, "onset_of_direct_absorption_at_10_per_μm_eV": 5.09, "direct_absorption_at_589_nm_per_μm": 0, "efficiency_of_an_ideal_solar_cell_0.5_μm_thick_by_direct_absorption_percent": 14.2}, "structure": {"cell": {"a": 7.697, "b": 5.462, "c": 7.656, "beta": 100.29}, "sites": [["Am", "4e", 0.1454, 0.2291, 0.3986], ["Sb", "4e", 0.3371, 0.7327, 0.1976], ["O", "4e", 0.1221, 0.5179, 0.1696], ["O", "4e", 0.1653, -0.003, 0.1322], ["O", "4e", 0.3302, 0.6408, 0.9437], ["O", "4e", 0.4424, 0.0844, 0.8007]], "relaxed_in": "r²SCAN", "starting_structure": "a guess, made by putting other elements into another crystal's structure, with its cell estimated from like compounds, by learned potentials and a fit to DFT's volumes"}, "ground_state": {"method": "r²SCAN", "program": "dft", "energy_above_hull_meV_per_atom": 0, "magnetic_order": "antiferromagnetic", "kind_of_order_is_decided_in_this_method": false}, "notes_on_the_results": {"notes": ["Spin–orbit coupling takes much of r²SCAN's gap, so this spectrum, which lacks it, may be far from the real one.", "Every transition is moved up by 1.63 eV, which makes the least direct gap 2.34 eV, as in HSE06. That is also its band gap.", "The transition across r²SCAN's least direct gap, at Γ, is weak: its Kane energy 2|p|²/m is 0.08 eV, as a mean over polarisations. The first transition at that point whose mean Kane energy is 1 eV or more lies 2.87 eV higher.", "Some polarisation reaches 1 per μm at 2.35 eV, and at 2.46 eV all of them do, a spread of 0.11 eV. The first polarisation lies at 40° from c and the last at 27° from c, 67° apart.", "Up to 9 eV, the mean ε₂, smoothed by 0.1 eV, has peaks of 0.90 at 2.8 eV, 0.64 at 4.6 eV, 2.9 at 6.6 eV and 2.9 at 8.3 eV.", "The mean index rises by 0.0663 from 656 to 486 nm, for an Abbe number of 17.8, which doesn't count, since the crystal absorbs at or near those wavelengths.", "Sunlight (AM1.5G) offers 8.3 mA/cm² above the band gap of 2.34 eV, of which a film 500 nm thick on a mirror, with no reflection at its front, absorbs 7.6. With only the radiative loss of a perfect absorber with that gap, a film's efficiency would be 14.2%. That is as uncertain as the absorption near the edge.", "The shift exceeds the gap that it corrects, so the strength of the absorption near the edge is uncertain. Where that absorption is strong, the index is uncertain too, even at long wavelengths. In a magnet one shift for all transitions is crude, and those within an ion's own shell, which colour many such crystals, are missing. With Am, spin–orbit coupling could lower the edge by anything from almost nothing to about 1.2 eV, and no value from this spectrum is corrected for that. If p, d or f levels of Am and Sb form a band edge, spin–orbit coupling mixes them, which can brighten a weak or forbidden transition, though not one that parity forbids, and can shrink the spread between polarisations. r²SCAN misplaces the f levels of Am, so the transitions from or to them are unreliable.", "The remaining notes are on the crystal's structure and ground state.", "The magnetic order is undecided, since the lowest states are too close to rank with confidence.", "The gap depends on the order: in r²SCAN and on the same k-points, another state, with a net moment of 3.0 μB per formula unit, has a gap that is 0.11 eV narrower."]}, "run_times": {"this_property": ["HSE06 single point with band energies, 2 runs (24 atoms, 24 k-points, bands at 5 k-points, spin-polarised): 4.9 to 12 min each on 16 vCPUs.", "PBEsol+U single point, 2 runs (24 atoms, 12 k-points, spin-polarised): 47 to 54 s each on 4 vCPUs (Intel Xeon).", "PBEsol+U search for the lowest filling of the orbitals (24 atoms, 12 k-points, spin-polarised, light settings): 3.7 min on 4 vCPUs (Intel Xeon).", "r²SCAN single point with independent-particle optics, 2 runs (24 atoms, 120 k-points, spin-polarised): 9.1 min (1 k-point for the optics, 79 empty bands) and 28 min (118 empty bands, k·p interpolation between the k-points) on 16 vCPUs (Intel Xeon).", "Together these used 15 vCPU-hours."]}}